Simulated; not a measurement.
{"formula": "Pt2ZrIn", "space_group": "Pmmn", "property": "electric field gradients and quadrupole couplings", "method": {"name": "r²SCAN", "program": "dft", "known_error": "These runs use's own PAW data, which differ from the ground state's."}, "notes": ["The gradients are for atoms at rest. Vzz is the tensor's principal value of largest size. A coupling is the size of eQVzz/h, for the isotope's tabulated quadrupole moment Q (Stone, IAEA, INDC(NDS)-0833, 2021).", "Spin–orbit coupling is left out, which can move the gradients at and beside Pt and In. In our tests it moved some heavy elements' by next to nothing, and Bi's in Bi₂Se₃ by over half.", "We haven't compared a gradient at Pt with measurement, so the known error doesn't cover it."], "caution": "Some of these results are doubtful; see the notes after them.", "values": {"sites": {"Pt": {"Vzz_1e21_V_per_m2": 4.29, "asymmetry": 0.18, "Vzz_axis": "towards a neighbouring Pt"}, "Zr": {"Vzz_1e21_V_per_m2": -1.07, "asymmetry": 0.51, "isotope": "91Zr", "quadrupole_coupling_size_MHz": 4.56, "highest_NQR_line_MHz": 1.31}, "In": {"Vzz_1e21_V_per_m2": -5.23, "asymmetry": 0.18, "isotope": "115In", "quadrupole_coupling_size_MHz": 97.6, "highest_NQR_line_MHz": 16.2}}}, "structure": {"origin_choice": 2, "cell": {"a": 4.891, "b": 5.917, "c": 4.937}, "sites": [["Pt", "4e", 0.25, 0.5016, 0.2005], ["Zr", "2a", 0.25, 0.25, 0.7058], ["In", "2b", 0.25, 0.75, 0.7104]], "relaxed_in": "r²SCAN", "starting_structure": "a calculated one from the Alexandria database"}, "ground_state": {"method": "r²SCAN", "program": "dft", "energy_above_hull_meV_per_atom": 57, "magnetic_order": "none"}, "notes_on_the_results": {"notes": ["By Löwdin's projections in the DFT code, Pt's d orbitals hold 8.99 electrons, and dxy + dx²−y² − (dxz + dyz)/2 − dz² is +0.08, with z along the axis of Vzz. These counts move charge from anions to cations, so they compare only between sites with like neighbours, and to about 0.03 electron. A positive imbalance makes Vzz more positive, but uneven p orbitals, which aren't counted, often outweigh it.", "The gradient at Pt is what is left of large parts that cancel.", "At Zr and In, a coarser mesh of k-points may change the gradient by up to a quarter, or by 0.04 × 10²¹ V/m² where it is small."]}, "run_times": {"this_property": ["r²SCAN single point with electric field gradients (8 atoms, 2,744 k-points): 3.0 min on 4 vCPUs (Intel Xeon).", "r²SCAN single point with electric field gradients on a coarser k-mesh as a check (8 atoms, 1,296 k-points): 75 s on 4 vCPUs (Intel Xeon).", "r²SCAN single point (8 atoms, 588 k-points): 35 s on 4 vCPUs (Intel Xeon).", "Together these used 20 vCPU-minutes."]}}